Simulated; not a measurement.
{"formula": "CdSnSbAs", "space_group": "I2_12_12_1", "property": "lattice thermal conductivity", "of": {"temperature_K": 600}, "method": {"name": "the phonons' Boltzmann equation with three-phonon, four-phonon and isotope scattering but none by electrons, and wave-like tunnelling between branches, on forces from r²SCAN+rVV10", "program": "The DFT code, phono3py 4.13 and FourPhonon 1.3, with our own scripts for the force constants", "known_error": "In our test of r²SCAN near 300 K on 7 crystals with such strongly damped phonons, it was typically a factor of 1.4 from the measured value, and mostly too low. None of those was a metal or a magnet, or held hydrogen."}, "notes": ["Sb and As are ordered here on sites with like surroundings, over which a real sample may mix them at random. The conductivity is the ordered model's. Scattering by disorder is left out, so the disordered alloy's may be several times lower, above all where it mixes unlike masses.", "The conductivity is a mean over directions, for the perfect lattice as it is at 0 K, whether or not that survives to this temperature.", "The force constants were fitted to the forces in 178 randomly displaced supercells, without the long-range forces of Born charges, which need a gap.", "The strongest bonds set the cubic forces' share, which says little of a loosely held atom.", "The carriers' medians are weighted by the heat that each mode carries, and that of the free path needn't be the product of the other two. These medians follow whichever modes still carry the heat, so more scattering can raise them.", "Branches are counted from the lowest at each wavevector.", "The phonons' mesh has 1,210 wavevectors, and a listed mode's share of the heat is that of all its equivalent wavevectors together. The modes nearest Γ also stand for the longer waves that the mesh misses, so their shares, and those of the lowest frequencies, depend on the mesh. The four-phonon rates are sampled at random, so the lifetime and share of a mode that is scattered mostly that way can be far off.", "Tunnelling between branches is in the conductivity, and is left out of the shares of the heat and of the medians.", "The heat capacity and the diffusivity too are the vibrations' alone.", "The supercells' electrons are smeared by 0.2 eV, which weakens any anomaly that comes from the Fermi surface.", "Wavevectors q are in the reciprocal axes of the conventional cell.", "The values leave out spin–orbit coupling."], "caution": "Some of these results are doubtful; see the notes after them.", "structure": {"cell": {"a": 6.282, "b": 6.355, "c": 12.459}, "sites": [["Cd", "4c", 0, 0.25, 0.1119], ["Sn", "4c", 0, 0.25, 0.619], ["Sb", "4a", 0.758, 0, 0.25], ["As", "4b", 0.25, 0.9909, 0]], "relaxed_in": "r²SCAN+rVV10", "starting_structure": "a calculated one from the Open Quantum Materials Database"}, "values": {"conductivity_W_per_m_K": 2.0, "conductivity_by_axis_W_per_m_K": {"a": 2.0, "b": 2.1, "c": 1.9}, "isotopically_pure_conductivity_W_per_m_K": 2.0, "conductivity_in_100_nm_grains_W_per_m_K": 1.2, "conductivity_by_axis_within_one_100_nm_grain_W_per_m_K": {"a": 1.2, "b": 1.3, "c": 1.1}, "frequency_below_which_heat_is_carried_in_100_nm_grains_cm-1": {"50%": 34, "90%": 98}, "percent_of_heat_by_the_lowest_three_branches_in_100_nm_grains": 55, "lattice_thermal_diffusivity_mm2_per_s": 1.5, "isochoric_heat_capacity_MJ_per_m3_K": 1.32, "heat_carriers": {"median_free_path_nm": 62, "median_speed_km_per_s": 1.9, "median_lifetime_ps": 35, "percent_of_heat_capacity_that_carries_half_the_heat": 0.55}, "frequency_below_which_heat_is_carried_cm-1": {"50%": 25, "90%": 83}, "percent_of_heat_by_frequency_cm-1": {"0 to 20": 41, "20 to 40": 31, "40 to 60": 12, "60 to 80": 5, "80 to 100": 5, "100 to 120": 4, "over 120": 2}, "percent_of_heat_by_branch": {"1": 28, "2": 28, "3": 16, "4": 2, "5": 3, "6": 4, "7 to 24": 19}, "modes_that_carry_the_most_heat": [{"branch": 3, "at": "q = (0, 0, 1/5)", "equivalent_wavevectors": 2, "frequency_cm-1": 18, "speed_km_per_s": 3.4, "lifetime_ps": 84, "percent_of_heat": 2.9}, {"branch": 3, "at": "q = (1/11, 0, 0)", "equivalent_wavevectors": 2, "frequency_cm-1": 17, "speed_km_per_s": 3.4, "lifetime_ps": 97, "percent_of_heat": 2.9}, {"branch": 3, "at": "q = (0, 1/11, 0)", "equivalent_wavevectors": 2, "frequency_cm-1": 17, "speed_km_per_s": 3.5, "lifetime_ps": 86, "percent_of_heat": 2.7}, {"branch": 3, "at": "q = (1/11, 1/11, 0)", "equivalent_wavevectors": 4, "frequency_cm-1": 26, "speed_km_per_s": 3.6, "lifetime_ps": 38, "percent_of_heat": 2.3}, {"branch": 2, "at": "q = (1/11, 1/11, 1/5)", "equivalent_wavevectors": 8, "frequency_cm-1": 15, "speed_km_per_s": 1.6, "lifetime_ps": 99, "percent_of_heat": 2.2}, {"branch": 2, "at": "q = (0, 1/11, 0)", "equivalent_wavevectors": 2, "frequency_cm-1": 11, "speed_km_per_s": 2.1, "lifetime_ps": 180, "percent_of_heat": 2.1}, {"branch": 2, "at": "q = (0, 1/11, 1/5)", "equivalent_wavevectors": 4, "frequency_cm-1": 16, "speed_km_per_s": 2.1, "lifetime_ps": 99, "percent_of_heat": 2.1}, {"branch": 1, "at": "q = (0, 0, 1/5)", "equivalent_wavevectors": 2, "frequency_cm-1": 12, "speed_km_per_s": 2.1, "lifetime_ps": 160, "percent_of_heat": 2.0}], "heat_capacity_weighted_anharmonic_linewidth_percent_of_frequency": 4.2, "cubic_forces_at_classical_thermal_displacements_percent_of_harmonic": 28, "four_phonon_percent_of_heat_carrying_phonons_scattering": 31, "tunnelling_percent_of_conductivity": 6}, "ground_state": {"method": "r²SCAN+rVV10", "program": "dft", "energy_above_hull_meV_per_atom": 21, "magnetic_order": "none"}, "notes_on_the_results": {"notes": ["In r²SCAN+rVV10 the crystal has no gap, or one of under 0.1 eV. Heat that electrons carry, which is most of a good metal's, is left out, and so is their scattering of phonons. In our test, InAs, InSb and black phosphorus, whose calculated gaps are under 0.1 eV, came within 13% of their measured conductivities. Cu, TiC and θ-TaN came within 15% of the lattice's part in published calculations that have that scattering, but W was 4 times as high. Al was about 2 to 3.5 times as high as published even without it. TiN, HfN, TaC and NbC, which were checked for their high values, were 4 to 9 times as high as published lattice parts.", "The conductivity would be 51% higher without four-phonon scattering, and 1% lower in the relaxation-time approximation.", "Our own correction for the longest sound waves, which phono3py's mesh samples poorly, gives 14% of the conductivity.", "The grains' walls are taken to scatter every phonon. The conductivity in grains includes 0.11 W/(m K) of tunnelling, which was calculated again with the walls' scattering added to the modes' widths. The values by axis within one grain include tunnelling.", "Tunnelling isn't calculated again for the mean values without four-phonon scattering and with one isotope of each element, but is held at 0.11 W/(m K).", "By the fitted force constants, the lowest optical mode at Γ is 35 cm⁻¹, with 53% of its kinetic energy on Cd, 19% on As, 17% on Sb and 10% on Sn; and the lowest mode of the waves that double the cell, at q = (1/2, 1/2, 0), is 31 cm⁻¹, with 40% of its kinetic energy on Cd, 39% on Sb and 15% on Sn. Under 40 cm⁻¹ the fit can be off by tens of cm⁻¹, and can hide a weak instability. A mode can be low because its atoms are heavy, so these shares needn't show which atom is held most loosely.", "At 600 K its phonons are strongly damped. Heat then also shifts their frequencies, which is left out, and can change the value by a third or more.", "A separate calculation of its harmonic spectrum, by frozen waves, found no imaginary mode at its own wavevectors.", "The remaining notes are on the crystal's structure and ground state.", "The ground state's bands, in r²SCAN+rVV10, touch or overlap only slightly, and that functional can close a real gap."]}, "run_times": {"this_property": ["Drawing of randomly displaced supercells: 1 s on 4 vCPUs (AMD EPYC).", "r²SCAN+rVV10 single point, 182 runs: from 12 s (24 atoms, 32 k-points) to 65 s (40 atoms, 60 k-points) on 16 vCPUs (AMD EPYC), summing to 84 min.", "phono3py and FourPhonon, phonon Boltzmann transport with three-phonon scattering and randomly sampled four-phonon processes, after a fit of force constants to given forces (8 atoms, 1,210 three-phonon q-points): 2.3 min on 16 vCPUs (AMD EPYC).", "Together these used 23 vCPU-hours."]}}